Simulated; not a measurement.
{"formula": "ZnSe", "space_group": "P6_3mc", "property": "Seebeck coefficient against doping and temperature", "of": {"carriers": "holes"}, "method": {"name": "Boltzmann equation at a constant relaxation time, on r²SCAN's bands with spin–orbit coupling", "program": "The DFT code and BoltzTraP2 26.3.1", "known_error": "In our only tests with gaps over 1 eV in r²SCAN, on three oxides and TiCoSb, whose gaps reach 2.2 eV, it fell short of all 14 measured coefficients, typically by a third. Our checks add no k-points between the lines that a note describes, so a value can occasionally be off by several times what they show, above all where many bands cross near an edge, as in a supercell."}, "notes": ["Each mass is that of one parabolic band with as many holes and the same conductivity or Seebeck coefficient.", "The values without an axis are for grains of all orientations side by side.", "While one sign of carrier conducts, the coefficient depends on how the relaxation time changes with energy, and not on its length. The second set of values has scattering in proportion to the density of states, which in doped crystals missed measurements by more, nearly always falling short, and sometimes had the wrong sign.", "Doping only moves the Fermi level in the static crystal's bands, which is crude at 10²¹ per cm³. Phonon drag and polarons are left out, and whether the crystal can be so doped or so heated isn't calculated.", "The remaining notes are on the crystal's structure and ground state.", "A crystal with this formula and space group has been made, but this one began from another, predicted structure, and needn't have the same arrangement of atoms.", "The gap in r²SCAN is typically 20 to 30% too narrow, by our tests."], "caution": "Some of these results are doubtful; see the notes after them.", "values": {"net_doping_per_cm3": [1e+18, 1e+19, 1e+20, 1e+21], "seebeck_coefficient_microvolt_per_K": {"300 K": [497, 305, 134, 35], "600 K": [596, 399, 210, 74], "900 K": [655, 457, 264, 112]}, "seebeck_coefficient_with_scattering_by_density_of_states_microvolt_per_K": {"300 K": [412, 228, 92, 6], "600 K": [528, 333, 153, 24], "900 K": [586, 388, 198, 48]}, "seebeck_coefficient_by_axis_microvolt_per_K": {"a": {"300 K": [488, 296, 132, 39], "600 K": [594, 397, 210, 80], "900 K": [658, 460, 269, 120]}, "c": {"300 K": [521, 324, 139, 28], "600 K": [601, 403, 209, 60], "900 K": [649, 451, 256, 93]}}, "conductivity_over_relaxation_time_1e18_per_ohm_m_s": {"300 K": [0.034, 0.34, 3.2, 24], "600 K": [0.031, 0.31, 3.0, 24], "900 K": [0.029, 0.29, 2.8, 23]}, "conductivity_over_relaxation_time_by_axis_1e18_per_ohm_m_s": {"a": {"300 K": [0.036, 0.35, 3.3, 25], "600 K": [0.032, 0.32, 3.1, 25], "900 K": [0.029, 0.29, 2.9, 25]}, "c": {"300 K": [0.029, 0.3, 3.2, 23], "600 K": [0.03, 0.3, 3.0, 22], "900 K": [0.027, 0.27, 2.7, 20]}}, "undoped_seebeck_coefficient_microvolt_per_K": {"900 K": -737}, "undoped_seebeck_coefficient_with_scattering_by_density_of_states_microvolt_per_K": {"900 K": -990}, "undoped_seebeck_coefficient_by_axis_microvolt_per_K": {"a": {"900 K": -723}, "c": {"900 K": -764}}, "undoped_conductivity_over_relaxation_time_1e18_per_ohm_m_s": {"900 K": 7.4e-05}, "undoped_conductivity_over_relaxation_time_by_axis_1e18_per_ohm_m_s": {"a": {"900 K": 7.2e-05}, "c": {"900 K": 7.6e-05}}, "undoped_carriers_of_each_sign_per_cm3": {"900 K": 350000000000000.0}, "fermi_level_below_the_valence_band_top_eV": {"300 K": [-0.08, -0.01, 0.07, 0.29], "600 K": [-0.22, -0.1, 0.04, 0.28], "900 K": [-0.39, -0.21, -0.02, 0.26]}, "conductivity_mass_in_electron_masses": {"300 K": [0.83, 0.84, 0.87, 1.2], "600 K": [0.9, 0.9, 0.93, 1.2], "900 K": [0.99, 0.99, 1.0, 1.2]}, "seebeck_mass_in_electron_masses": {"300 K": [1.0, 1.1, 1.1, 1.2], "600 K": [1.1, 1.1, 1.1, 1.3], "900 K": [1.2, 1.2, 1.2, 1.4]}, "highest_power_factor_over_relaxation_time_1e10_W_per_m_K2_s": {"300 K": 5.8, "600 K": 15, "900 K": 29}, "doping_at_that_power_factor_per_cm3": {"300 K": 1e+20, "600 K": 3e+20, "900 K": 1e+21}, "seebeck_coefficient_at_that_power_factor_microvolt_per_K": {"300 K": 132, "600 K": 143, "900 K": 112}, "gap_of_these_bands_eV": 1.77}, "structure": {"cell": {"a": 4.004, "c": 13.112}, "sites": [["Zn", "2a", 0, 0, 0], ["Zn", "2b", "1/3", "2/3", 0.2498], ["Se", "2a", 0, 0, 0.187], ["Se", "2b", "1/3", "2/3", 0.4374]], "relaxed_in": "r²SCAN", "starting_structure": "a calculated one from the Alexandria database"}, "ground_state": {"method": "r²SCAN", "program": "dft", "energy_above_hull_meV_per_atom": 0, "magnetic_order": "none"}, "notes_on_the_results": {"notes": ["The bands have a gap of 1.77 eV, against a gap of 1.89 eV without spin–orbit coupling.", "The sums count the calculated bands' states within 1.2 eV of the band edges, with BoltzTraP2's limit on the Fermi function's argument (fd._FD_XMAX) set to 60. For the second set, our script finds the mean squared velocity at each energy in bins of 0.005 meV, on up to eight randomly shifted k-meshes.", "BoltzTraP2 interpolated the bands from 110 k-points that symmetry leaves distinct, and misses further points near the edges by about 1 meV. The crystal's lattice planes lie up to 13.1 Å apart, so each k-point near a band edge was put on a line of 12 across the zone, at right angles to those planes. As a check, the sums were repeated with lines of half as many, and with a Fourier series that is smoother from one line to the next, each time with other random shifts. That changes the given tables of Seebeck coefficients and conductivities by 3% or less, with a coefficient's size taken as at least 86 μV/K and at most 500.", "The undoped values hang on the gap, and the coefficient above all on the assumption that electrons and holes have the same relaxation time. At 900 K they hold only for a perfect crystal, since a real one's defects can outnumber so few carriers. At 300 and 600 K so few carriers cross the gap that they aren't given.", "The highest power factor is sought among the dopings of 10¹⁷ to 10²¹ per cm³ that give the coefficient the carriers' own sign, and leave the Fermi level within 0.5 eV of the gap. At 900 K it is still rising at one of those limits."]}, "run_times": {"this_property": ["r²SCAN+SOC single point with band energies, 2 runs (8 atoms, 72 k-points): 6 s (bands at 24 k-points) and 14 s (bands at 37 k-points) on 16 vCPUs.", "r²SCAN+SOC single point with band energies (8 atoms, 72 k-points, bands at 16 k-points): 64 s on 4 vCPUs (Intel Xeon).", "r²SCAN+SOC single point with band energies (8 atoms, 72 k-points, bands at 63 k-points): 2.1 min on 4 vCPUs (Intel Xeon).", "BoltzTraP2, band interpolation and Boltzmann transport, 3 runs (8 atoms, 26 bands): from 25 s to 42 s (both of those: 110 irreducible k-points) on 4 vCPUs (AMD EPYC), summing to 1.8 min.", "Together these used 25 vCPU-minutes."]}}